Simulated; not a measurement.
{"formula": "MgCu2Zn10", "space_group": "Fmmm", "property": "plasma frequency and Fermi velocity", "method": {"name": "r²SCAN", "program": "The DFT code and BoltzTraP2 26.3.1", "known_error": "In our tests on 28 metals, its plasma frequencies missed the measured ones by 13% in the median and were mostly too high, most of all in the magnets Fe and FeSn, at 1.7 and 2.6 times the measured."}, "notes": ["BoltzTraP2 interpolated the bands from 1323 irreducible k-points. The sums over the Fermi surface are at 300 K, without spin–orbit coupling. The plasma frequency is Drude's, unscreened. All electrons are taken to have one mean free path λ, which isn't calculated. Correlations that make electrons heavier are left out."], "values": {"plasma_frequency_eV": 6.4, "rms_fermi_velocity_1e5_m_per_s": 8.72, "resistivity_times_mean_free_path_1e-16_ohm_m2": 11.3, "lowest_plasma_frequency_eV": 5.66, "highest_plasma_frequency_eV": 6.78, "resistivity_times_mean_free_path_along_best_axis_1e-16_ohm_m2": 10.2, "resistivity_times_mean_free_path_along_worst_axis_1e-16_ohm_m2": 13.7}, "structure": {"cell": {"a": 5.047, "b": 12.056, "c": 12.308}, "sites": [["Mg", "4a", 0, 0, 0], ["Cu", "8e", 0.25, 0.25, 0], ["Zn", "8d", 0.25, 0, 0.25], ["Zn", "16m", 0, 0.1104, 0.3926], ["Zn", "16m", 0, 0.1776, 0.1698]], "relaxed_in": "r²SCAN", "starting_structure": "a calculated one from the Alexandria database"}, "ground_state": {"method": "r²SCAN", "program": "dft", "energy_above_hull_meV_per_atom": 38, "magnetic_order": "none"}, "notes_on_the_results": {"notes": ["The plasma frequency is 6.78 eV along c, 6.69 along a and 5.66 along b, with a root mean square of 6.40. On their own k-mesh, these sums have 0.30 states per eV and atom at the Fermi level.", "The resistivity times λ is 10.2 × 10⁻¹⁶ Ω m² along c, 10.7 along a and 13.7 along b, with a harmonic mean of 11.3."]}, "run_times": {"this_property": ["r²SCAN single point with band energies, 7 runs (13 atoms, 256 k-points): from 11 s (bands at 82 k-points) to 66 s (bands at 1,323 k-points) on 16 vCPUs (AMD EPYC), summing to 2.9 min.", "BoltzTraP2, band interpolation and Boltzmann transport, 4 runs (13 atoms, 7 bands): from 12 s (82 irreducible k-points) to 23 s (1,323 irreducible k-points) on 4 vCPUs (AMD EPYC), summing to 63 s.", "Together these used 51 vCPU-minutes."]}}